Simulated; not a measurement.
{"material": "amorphous SiO₂/largely crystalline HfO₂ with an oxide layer of 75% Dy and 25% Sm", "family": "dipole layers between amorphous silica and largely crystalline hafnia", "design": {"dopant": "Dy", "codopant": "Sm", "share": 25}, "added_cations_1e14_per_cm2": {"Dy": 5.44, "Sm": 1.81}, "method": "Learned potentials made this structure. NEP89 quenched the two films, and PET-MAD relaxed them, and then, with every mass set to 25 u, melted the middle of the stack at 5000 K, held it at 3200 K for 4.5 ps, cooled it to 1400 K in 9 ps and then to 100 K, and relaxed it. r²SCAN in our DFT code at 500 eV (PAW, Γ point, dipole correction) then relaxed it for up to 12 steps, towards 0.12 eV/Å. Atoms tagged 0 stayed where the potentials put them, and those tagged 2 moved as one body. The undoped stacks' and crystalline oxides' values were calculated beforehand in our DFT code, with the same PAW files. A threshold shift is the vacuum step of a blank, which is the same stack with a layer of HfO₂, less this stack's. The learned potential is poor for open 4f shells, so it melted Y in place of Dy, and only the DFT relaxation tells the two apart. There Dy is trivalent, with its 4f electrons held in the core, so their levels are left out of the gap. The learned potential is poor for open 4f shells, so it melted Y in place of Sm, and only the DFT relaxation tells the two apart. There Sm is trivalent, with its 4f electrons held in the core, so their levels are left out of the gap.", "check_against_measurements": "This method missed its check: for six elements, differences between mean shifts were 0.32 V off, where 0.25 was allowed and predicting no change gives 0.44. That supports a large change's direction, and not its size. The other quantities are unchecked. Measured with Dy alone, in other stacks: about −0.25 V from a 1 nm cap, of which an unknown share reached the interface (Van Elshocht et al., Journal of Vacuum Science and Technology B 27, 209, 2009). No measured shift was compared for Sm.", "limits": "There is no silicon channel, gate metal or fixed charge, and the layer was put at the interface by hand. The potentials have no explicit long-range electrostatics. PET-MAD's energies favour large dipoles more than r²SCAN's do, so it probably exaggerates differences between layers. The slab's free faces can set its gap. The melt's height is fixed by an assumed volume for each oxide, which the added thickness mostly repeats.", "note": "This is one small glass. Its step scatters from glass to glass by 0.6 to 1.2 V, depending on the layer, so only the mean of many is a prediction. A state's shares are as our DFT code divides it among the atoms, and another division would give other shares.", "caution": "Some of these results are doubtful; see the notes after them.", "zero_of_the_shifts": "The blank only adds HfO₂ to HfO₂, which should shift nothing, yet its vacuum step lies 0.26 ± 0.05 V from that of the stack with no layer, for an unknown cause. So the zero of these shifts is unsure by about that much, and those from the blank were mostly more negative than the measured ones.", "threshold_shift_of_all_cells_V": {"mean": -0.396, "standard_error": 0.062, "cells": 128, "mean_from_the_stack_with_no_layer": -0.131}, "r2SCAN": {"vacuum_step_hafnia_less_silica_eV": -2.226, "slab_gap_eV": 3.407, "highest_filled_state_shares": {"Si": 0.02, "O": 0.95, "Hf": 0.0, "Dy": 0.02, "Sm": 0.0}, "lowest_empty_state_shares": {"Si": 0.0, "O": 0.39, "Hf": 0.61, "Dy": 0.0, "Sm": 0.0}, "threshold_shift_V": 0.394, "largest_force_left_eV_per_angstrom": 0.073, "dopants": {"Dy": {"effective_coordination_number": 5.22, "oxygen_bond_angstrom": 2.271, "share_of_its_oxygens_on_Si": 0.64, "share_of_its_oxygens_on_Hf": 0.46}, "Sm": {"effective_coordination_number": 5.8, "oxygen_bond_angstrom": 2.323, "share_of_its_oxygens_on_Si": 0.09, "share_of_its_oxygens_on_Hf": 0.82}}, "Si_O_Si_bridges": 40, "oxygens_on_one_Si": 16, "O_O_bonds": 0}, "structure_from_the_learned_potentials": {"cell_angstrom": [10.5, 10.5, 30.0], "elements": "Si O O O O Si O Si O O O O O O O O Si O O O O Si Si O Si Si Si Si O O O O O O O O O Si O O O Si Si O O O Si O Si Si Si Si O O Si O O O O O O O Si Si O O Si Si O Si O O Hf O O O Hf O O Hf O Hf Hf Hf O O O Hf Hf Hf O O O O O O O O O O O Hf O Hf Hf O O O Hf Hf O Hf O Hf O O O O O Hf Hf O O O O O Hf O O O O Hf Hf O Hf O O O O O O O Hf Hf O O O O Dy O O O O Dy Dy Dy O Dy O O Dy O Sm Sm", "tags": "11111001100110100000000001110111011111111100100110011011011010110000000121211111112121121212121212212222112111111121222221222111221221112222122211111111111111111111", "positions_angstrom": [[2.569, 9.602, 11.192], [6.57, 4.586, 12.203], [8.056, 9.535, 13.222], [2.13, 8.079, 10.999], [3.935, 10.34, 10.655], [8.188, 0.898, 7.13], [1.486, 5.811, 5.481], [4.552, 0.008, 13.279], [0.703, 6.073, 12.272], [5.612, 6.841, 7.478], [10.018, 4.666, 8.74], [8.164, 3.299, 10.34], [9.17, 4.9, 13.63], [2.063, 1.444, 8.101], [8.808, 8.931, 10.72], [3.98, 1.221, 6.152], [5.26, 0.381, 6.723], [0.76, 6.857, 7.796], [5.217, 0.581, 8.324], [10.128, 4.132, 6.234], [8.543, 2.496, 7.457], [6.962, 6.324, 8.276], [1.515, 7.2, 6.39], [6.756, 0.891, 6.318], [4.861, 9.972, 9.432], [2.001, 6.487, 11.353], [9.332, 2.238, 10.854], [7.561, 0.535, 12.766], [9.312, 0.175, 6.156], [3.345, 6.028, 12.018], [8.791, 5.655, 11.108], [1.989, 7.534, 14.792], [3.102, 7.544, 6.604], [0.182, 9.397, 12.628], [7.684, 10.487, 16.21], [3.109, 9.729, 12.786], [6.28, 9.439, 10.038], [3.169, 2.173, 14.462], [1.507, 0.006, 10.396], [10.236, 1.61, 9.595], [6.636, 5.464, 9.641], [8.816, 0.826, 15.411], [1.259, 4.335, 6.194], [4.125, 8.691, 8.739], [1.701, 5.706, 9.981], [7.865, 5.227, 7.411], [2.407, 1.551, 6.471], [9.056, 7.364, 12.992], [9.609, 5.944, 12.451], [0.943, 5.465, 8.617], [9.067, 4.085, 7.489], [7.774, 9.148, 9.47], [5.982, 0.214, 12.541], [0.387, 9.993, 8.02], [9.236, 8.83, 12.295], [8.072, 1.404, 14.05], [1.448, 0.438, 5.775], [8.329, 1.038, 11.458], [3.684, 5.545, 15.336], [7.754, 7.709, 8.709], [10.282, 2.796, 12.013], [8.077, 10.421, 8.475], [7.472, 4.706, 10.856], [2.132, 6.111, 15.508], [0.643, 8.482, 5.838], [5.111, 9.277, 6.399], [0.287, 9.986, 6.397], [4.492, 8.036, 7.282], [2.027, 2.975, 5.737], [0.948, 0.635, 9.021], [1.867, 4.512, 7.698], [4.074, 2.058, 15.828], [8.393, 9.753, 22.98], [8.659, 4.292, 18.767], [4.512, 9.746, 24.467], [5.921, 2.79, 20.583], [9.886, 0.976, 20.36], [5.908, 1.255, 18.479], [1.752, 1.372, 14.752], [2.268, 6.336, 18.994], [6.138, 6.766, 13.955], [4.746, 8.041, 20.42], [0.558, 0.992, 24.078], [2.04, 9.699, 19.201], [7.278, 1.004, 22.697], [8.966, 6.236, 20.782], [8.516, 8.056, 18.767], [5.809, 0.999, 24.091], [7.38, 5.409, 14.574], [3.15, 6.237, 22.986], [3.342, 9.764, 20.872], [1.703, 9.739, 24.505], [5.888, 6.395, 19.993], [4.512, 6.241, 24.468], [3.426, 6.22, 20.829], [1.704, 6.236, 24.505], [8.57, 9.816, 20.832], [6.957, 6.253, 24.519], [1.707, 2.738, 24.504], [0.899, 7.782, 19.283], [4.562, 4.496, 22.503], [0.56, 7.99, 24.082], [4.558, 0.994, 22.506], [0.559, 4.489, 24.081], [2.05, 2.851, 19.245], [0.574, 9.815, 20.592], [4.515, 2.748, 24.46], [6.045, 4.262, 18.397], [7.299, 2.729, 19.104], [9.718, 8.156, 20.362], [1.023, 4.802, 19.466], [4.776, 1.004, 20.338], [3.336, 0.942, 18.93], [9.829, 4.373, 20.405], [9.805, 1.004, 22.494], [3.415, 2.776, 20.818], [9.809, 7.998, 22.498], [4.562, 7.989, 22.508], [9.762, 9.753, 24.452], [5.809, 4.499, 24.093], [8.395, 6.252, 22.986], [3.46, 8.139, 18.891], [7.28, 8.001, 22.701], [6.958, 2.75, 24.513], [6.955, 9.75, 24.51], [8.615, 1.195, 18.779], [4.842, 4.563, 20.295], [5.827, 9.703, 20.177], [2.031, 0.989, 22.69], [9.764, 6.247, 24.459], [8.539, 2.736, 20.854], [8.393, 2.753, 22.982], [3.148, 9.74, 22.988], [0.78, 0.952, 18.738], [0.864, 1.226, 16.711], [7.607, 6.537, 16.209], [9.807, 4.501, 22.497], [2.036, 7.988, 22.696], [7.28, 4.506, 22.702], [2.032, 4.489, 22.691], [3.493, 4.458, 18.804], [9.766, 2.749, 24.454], [5.811, 7.996, 24.095], [3.148, 2.741, 22.983], [10.139, 10.326, 15.48], [5.8, 8.925, 17.213], [1.865, 2.845, 17.246], [4.816, 9.84, 14.736], [4.472, 4.056, 16.694], [2.776, 3.578, 13.841], [6.042, 4.149, 15.15], [9.647, 2.17, 15.932], [2.114, 6.306, 17.127], [1.375, 9.438, 14.401], [4.391, 0.08, 16.904], [6.648, 8.507, 15.26], [0.557, 2.656, 20.595], [4.593, 5.042, 13.305], [2.163, 10.08, 16.965], [4.038, 1.521, 13.284], [0.423, 3.433, 13.997], [0.969, 5.089, 15.141], [7.513, 6.14, 18.374], [7.349, 9.902, 18.456]]}, "structure_after_r2SCAN": {"cell_angstrom": [10.5, 10.5, 30.0], "elements": "Si O O O O Si O Si O O O O O O O O Si O O O O Si Si O Si Si Si Si O O O O O O O O O Si O O O Si Si O O O Si O Si Si Si Si O O Si O O O O O O O Si Si O O Si Si O Si O O Hf O O O Hf O O Hf O Hf Hf Hf O O O Hf Hf Hf O O O O O O O O O O O Hf O Hf Hf O O O Hf Hf O Hf O Hf O O O O O Hf Hf O O O O O Hf O O O O Hf Hf O Hf O O O O O O O Hf Hf O O O O Dy O O O O Dy Dy Dy O Dy O O Dy O Sm Sm", "tags": "11111001100110100000000001110111011111111100100110011011011010110000000121211111112121121212121212212222112111111121222221222111221221112222122211111111111111111111", "positions_angstrom": [[2.542, 9.696, 11.216], [6.687, 4.937, 12.288], [8.041, 9.743, 13.18], [2.021, 8.196, 11.038], [3.945, 10.336, 10.664], [8.188, 0.898, 7.13], [1.486, 5.811, 5.481], [4.486, 0.264, 13.216], [0.778, 6.071, 12.278], [5.612, 6.841, 7.478], [10.018, 4.666, 8.74], [8.175, 3.444, 10.414], [9.198, 5.139, 13.581], [2.063, 1.444, 8.101], [8.829, 9.022, 10.696], [3.98, 1.221, 6.152], [5.26, 0.381, 6.723], [0.76, 6.857, 7.796], [5.217, 0.581, 8.324], [10.128, 4.132, 6.234], [8.543, 2.496, 7.457], [6.962, 6.324, 8.276], [1.515, 7.2, 6.39], [6.756, 0.891, 6.318], [4.861, 9.972, 9.432], [2.022, 6.59, 11.306], [9.364, 2.341, 10.809], [7.547, 0.738, 12.676], [9.312, 0.175, 6.156], [3.441, 6.22, 11.843], [8.862, 5.852, 11.047], [1.912, 7.864, 14.439], [3.102, 7.544, 6.604], [0.137, 9.741, 12.63], [7.622, 11.031, 16.078], [3.048, 9.953, 12.788], [6.279, 9.443, 10.048], [3.244, 2.519, 14.339], [1.509, 0.1, 10.413], [10.238, 1.658, 9.56], [6.641, 5.518, 9.666], [8.802, 1.298, 15.278], [1.259, 4.335, 6.194], [4.125, 8.691, 8.739], [1.687, 5.77, 9.972], [7.865, 5.227, 7.411], [2.407, 1.551, 6.471], [9.17, 7.581, 12.944], [9.666, 6.146, 12.394], [0.943, 5.465, 8.617], [9.067, 4.085, 7.489], [7.767, 9.156, 9.456], [5.957, 0.41, 12.539], [0.387, 9.993, 8.02], [9.252, 9.062, 12.262], [8.069, 1.712, 13.863], [1.448, 0.438, 5.775], [8.327, 1.134, 11.346], [3.64, 6.043, 15.351], [7.754, 7.709, 8.709], [10.32, 2.915, 11.951], [8.077, 10.421, 8.475], [7.537, 4.883, 10.888], [2.063, 6.575, 15.376], [0.643, 8.482, 5.838], [5.111, 9.277, 6.399], [0.287, 9.986, 6.397], [4.492, 8.036, 7.282], [2.027, 2.975, 5.737], [0.948, 0.635, 9.021], [1.867, 4.512, 7.698], [4.137, 2.365, 15.694], [8.246, 10.486, 22.812], [8.511, 5.008, 18.607], [4.365, 10.479, 24.299], [5.784, 3.503, 20.458], [9.777, 1.722, 20.192], [5.797, 1.953, 18.341], [1.762, 1.836, 14.618], [2.169, 7.042, 18.763], [6.11, 7.197, 13.834], [4.61, 8.739, 20.257], [0.411, 1.724, 23.909], [1.925, 10.398, 19.076], [7.13, 1.737, 22.529], [8.843, 6.962, 20.641], [8.58, 8.725, 18.572], [5.662, 1.732, 23.923], [7.413, 5.841, 14.413], [3.003, 6.97, 22.818], [3.199, 10.452, 20.727], [1.556, 10.472, 24.337], [5.746, 7.097, 19.886], [4.365, 6.973, 24.3], [3.279, 6.95, 20.651], [1.557, 6.969, 24.337], [8.448, 10.532, 20.642], [6.81, 6.985, 24.351], [1.56, 3.47, 24.336], [0.864, 8.476, 19.244], [4.415, 5.229, 22.335], [0.413, 8.722, 23.914], [4.411, 1.727, 22.337], [0.412, 5.222, 23.913], [1.919, 3.6, 19.061], [0.443, 10.559, 20.443], [4.368, 3.481, 24.292], [5.874, 4.938, 18.277], [7.166, 3.449, 18.965], [9.646, 8.864, 20.22], [0.886, 5.521, 19.241], [4.659, 1.716, 20.169], [3.258, 1.568, 18.756], [9.692, 5.118, 20.218], [9.658, 1.736, 22.326], [3.262, 3.492, 20.619], [9.662, 8.731, 22.33], [4.415, 8.722, 22.34], [9.615, 10.486, 24.284], [5.662, 5.232, 23.925], [8.248, 6.985, 22.818], [3.389, 8.878, 18.671], [7.133, 8.734, 22.532], [6.811, 3.483, 24.345], [6.808, 10.483, 24.342], [8.54, 1.978, 18.611], [4.708, 5.281, 20.126], [5.679, 10.408, 20.037], [1.884, 1.722, 22.521], [9.616, 6.98, 24.291], [8.406, 3.477, 20.7], [8.246, 3.486, 22.814], [3.001, 10.473, 22.82], [0.693, 1.67, 18.578], [0.864, 1.814, 16.549], [7.716, 7.127, 15.924], [9.66, 5.234, 22.329], [1.888, 8.72, 22.528], [7.133, 5.239, 22.534], [1.884, 5.221, 22.523], [3.357, 5.182, 18.609], [9.618, 3.482, 24.286], [5.664, 8.729, 23.927], [3.001, 3.474, 22.815], [10.111, 10.802, 15.444], [5.858, 9.264, 17.151], [1.969, 3.413, 17.052], [4.7, 10.187, 14.723], [4.361, 4.43, 16.589], [2.957, 3.985, 13.809], [6.066, 4.681, 15.176], [9.645, 2.669, 15.715], [1.891, 7.106, 16.912], [1.328, 9.833, 14.394], [4.334, 0.436, 16.853], [6.656, 8.945, 15.112], [0.422, 3.401, 20.416], [4.644, 5.496, 13.313], [2.064, 10.621, 16.848], [3.977, 1.777, 13.123], [0.542, 3.832, 13.808], [0.995, 5.429, 15.114], [7.341, 6.899, 18.114], [7.331, 10.567, 18.349]]}, "notes_on_the_results": {"known_limit": "Where our DFT code holds a lanthanide's 4f shell in the core, it uses pslibrary's PAW files with an added f projector. That projector was set by agreement with VASP, so a repeat in VASP isn't wholly independent. "}, "run_times": ["melt and quench of 2 cells with the learned potential PET-MAD, 64 runs (164 atoms): 2,102 to 5,793 s each on 4 vCPUs (AMD EPYC, Intel Xeon).", "r²SCAN relaxation in our DFT code, 128 runs (164 atoms): 162 to 1,256 s each on 16 vCPUs (AMD EPYC, Intel Xeon).", "HSE06 single point in our DFT code, 4 runs (164 atoms): 432 to 1,277 s each on 16 vCPUs (AMD EPYC, Intel Xeon)."]}